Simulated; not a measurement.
{"formula": "BaFeN2", "space_group": "Cmce", "property": "Bader charges", "method": {"name": "r²SCAN, with Bader's analysis of the density", "program": "our DFT code", "known_error": "In our tests on over 100 crystals, our DFT code's and VASP's mean charges of an element differed by 0.01 e in the median, and by about 0.3 e at most, in perchlorates, where our DFT code's match a calculation with all the electrons."}, "notes": ["Sites are numbered by element in the order of the structure's list, and are given only where an element's atoms differ by 0.05 e or more.", "A Bader charge is not an oxidation state: in a salt it's usually smaller, and in an alloy it also counts how the atoms share the space.", "Our own script averages the atoms' charges, and gives any maximum of the density on a bond between two like atoms of a non-metal or metalloid to those atoms.", "The remaining notes are on the crystal's structure and ground state.", "r²SCAN can choose the wrong magnetic order, or give one to a crystal that really has none."], "caution": "The crystal's structure or ground state is in some doubt; see the notes after the results.", "structure": {"cell": {"a": 5.784, "b": 11.34, "c": 7.709}, "sites": [["Ba", "8f", 0, 0.1609, 0.0619], ["Fe", "8f", 0, 0.0508, 0.6353], ["N", "8e", 0.25, 0.4002, 0.25], ["N", "8f", 0, 0.1092, 0.4111]], "relaxed_in": "r²SCAN", "starting_structure": "a calculated one, made by putting other elements into a structure from the Materials Project or the Crystallography Open Database and relaxing it with the learned potential PET-OMat"}, "values": {"mean_charges_e": {"Ba": 1.45, "Fe": 1.25, "N": -1.35}, "charges_of_unlike_sites_e": {"N1": -1.32, "N2": -1.38}, "mean_basin_volumes_Å3": {"Ba": 24.1, "Fe": 9.0, "N": 15.1}}, "ground_state": {"method": "r²SCAN", "program": "our DFT code", "energy_above_hull_meV_per_atom": 0, "magnetic_order": "antiferromagnetic"}, "notes_on_the_results": {"notes": ["The remaining notes are on the crystal's structure and ground state.", "Learned potentials relaxed some other structures of this formula and put them higher, and DFT didn't calculate them, so one may still be lower.", "In its magnetic order, a distortion shifts atoms by up to 0.06 Å, which is averaged out in the structure that is given.", "Without a U, the gap in r²SCAN of a compound with moments on an open d shell can be several times too narrow."]}, "run_times": {"this_property": ["Our DFT code, r²SCAN single point with Bader charges (16 atoms, 160 k-points, spin-polarised): 57 s on 16 vCPUs (AMD EPYC)."]}}